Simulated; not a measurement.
{"formula": "AgGaSn", "space_group": "Imm2", "property": "Bader charges", "method": {"name": "r²SCAN, with Bader's analysis of the density", "program": "our DFT code", "known_error": "In our tests on over 100 crystals, our DFT code's and VASP's mean charges of an element differed by 0.01 e in the median, and by about 0.3 e at most, in perchlorates, where our DFT code's match a calculation with all the electrons."}, "notes": ["A Bader charge is not an oxidation state: in a salt it's usually smaller, and in an alloy it also counts how the atoms share the space.", "Our own script averages the atoms' charges, and gives any maximum of the density on a bond between two like atoms of a non-metal or metalloid to those atoms.", "Electrons between the atoms, as in an electride, count as an atom's unless the density has a maximum there.", "The values leave out spin–orbit coupling.", "The remaining notes are on the crystal's structure and ground state.", "r²SCAN puts grey tin, the reference for Sn, about 0.1 eV per atom too far below white tin, the metal (against the real difference in Mehl et al., arXiv:2010.07168). So a metal's formation energy can be about 0.1 eV too high for each Sn atom, as our fit to measured intermetallics also finds, with a wide scatter. That changes its energy above the hull only where elemental Sn is a competing phase."], "structure": {"cell": {"a": 4.449, "b": 12.093, "c": 4.85}, "sites": [["Ag", "2a", 0, 0, 0], ["Ag", "2b", 0, 0.5, 0.1516], ["Ga", "4d", 0, 0.127, 0.5121], ["Sn", "4d", 0, 0.3483, 0.6445]], "relaxed_in": "r²SCAN", "starting_structure": "a calculated one from the Alexandria database"}, "values": {"mean_charges_e": {"Ag": -0.23, "Ga": 0.07, "Sn": 0.16}, "mean_basin_volumes_Å3": {"Ag": 19.3, "Ga": 19.3, "Sn": 26.6}}, "ground_state": {"method": "r²SCAN", "program": "our DFT code", "energy_above_hull_meV_per_atom": 98, "magnetic_order": "none"}, "run_times": {"this_property": ["Our DFT code, r²SCAN single point with Bader charges (6 atoms, 800 k-points): 49 s on 4 vCPUs (Intel Xeon)."]}}